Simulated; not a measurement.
{"formula": "NiRuIr4", "space_group": "Pmmm", "property": "magnetic ground state among collinear orders", "method": {"name": "r²SCAN", "program": "dft", "known_error": "On metals of V to Ni other than oxides and halides in our tests, it told rightly whether a magnet has a net moment or is an antiferromagnet in 82 of 96, made strong magnets' net moments 14% too large on average, and gave moments to 13 of 22 that have no magnetic order. Its competing phases and elements may have used any of our builds. Put on one zero, their energies agreed within 0.13 meV per atom in nine of ten, but about one magnetic run in fifty ended in another state."}, "notes": ["The moments are spins alone, and a site's is that within a sphere whose radius is about 0.4 of its atom's shortest bond.", "The values with spin–orbit coupling rest on a further run, with no atom moved and the spins started along c. All the others leave it out.", "Plain r²SCAN's moments in the antiferromagnetic metals that we tested were about right where the measured ones are large, but 1 to 2 μB too high where those are about 2 μB or less. Plain r²SCAN also gives moments, small or large, to many metals that have no magnetic order."], "caution": "Some of these results are doubtful; see the notes after them.", "values": {"magnetic_order": "antiferromagnetic", "kind_of_order_is_decided_in_this_method": false, "net_moment_μB_per_formula_unit": 0.0, "site_moments_μB": {"Ni": [0.28, -0.28]}, "with_spin_orbit": {"sizes_of_spin_moments_μB": {"Ni": 0.0}}, "without_it_on_the_same_k_points": {"sizes_of_spin_moments_μB": {"Ni": 0.19}}, "list_of_orders": [{"order": "the ground state's order (spins opposed in all of the Ni–Ni pairs at 2.69 Å and all at 7.97 Å)", "energy_meV_per_magnetic_atom": -1.4}, {"order": "no moments", "energy_meV_per_magnetic_atom": 0}]}, "structure": {"cell": {"a": 2.696, "b": 3.78, "c": 7.973}, "sites": [["Ni", "1a", 0, 0, 0], ["Ru", "1h", 0.5, 0.5, 0.5], ["Ir", "2q", 0, 0, 0.3305], ["Ir", "2t", 0.5, 0.5, 0.1614]], "relaxed_in": "r²SCAN", "starting_structure": "a calculated one from the Alexandria database"}, "ground_state": {"method": "r²SCAN", "program": "dft", "energy_above_hull_meV_per_atom": 39}, "notes_on_the_results": {"notes": ["By their coarse meshes of k-points, the list's energies can be several meV off.", "The magnetic order is undecided, since the lowest states are too close to rank with confidence. The values are for one of them. Spins are opposed in all of the Ni–Ni pairs at 2.70 Å and in all at 3.78 Å. The spins form alternating (111) layers, 2.1 Å apart. Only some starts reach its moments, and DFT often gives such a metal moments that the real one lacks, so this one's may not be real.", "This is the lowest state found from ten collinear starts. The list's distances and energies, per Ni, are from rougher runs with fewer k-points, on the structure relaxed from parallel spins. With the two compared states relaxed and with the full k-points, this state lies 1.4 meV per Ni below the state without moments.", "The moments vanish in a run with spin–orbit coupling, so the magnetic order that is given may exist only without it."]}}